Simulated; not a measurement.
{"formula": "NbFeSb", "space_group": "F-43m", "property": "the elastic constants, and the bulk, shear and Young's moduli", "method": {"name": "small strains, starting from the crystal as relaxed in BLYP", "program": "our DFT code", "run_in": "BLYP", "as_run": ["Our DFT code strained the relaxed crystal, in BLYP."], "in_general": "The cell is strained slightly along each independent direction, its atoms are relaxed, and the elastic constants are read from the stresses, in the ground state's own method and magnetic order. The moduli are Hill's means for a dense polycrystal at 0 K. They say how a perfect crystal gives at first, and nothing of when it yields or breaks. Our DFT code, VASP or ABINIT gives the forces and stresses, and our own scripts fit the constants to them. Outside our DFT code they also relax the atoms, and they correct VASP's stress for its cutoff."}, "notes": ["Our DFT code strained the relaxed crystal, in BLYP."], "structure": {"cell": {"a": 6.048}, "sites": [["Nb", "4a", 0, 0, 0], ["Fe", "4c", 0.25, 0.25, 0.25], ["Sb", "4b", 0.5, 0.5, 0.5]], "relaxed_in": "BLYP", "starting_structure": "a calculated one from the Materials Project"}, "values": {"bulk_modulus_in_GPa": 145, "shear_modulus_in_GPa": 68, "Young's_modulus_in_GPa": 176}, "notes_on_the_results": {"notes": ["Elastic constants in GPa (atoms relaxed under strains of about 1%): C₁₁ = 269, C₁₂ = 82.9, C₄₄ = 54.8.", "A polycrystal, by Hill's mean: bulk modulus 145 GPa, shear modulus 67.8 GPa, Young's modulus 176 GPa, Poisson's ratio 0.30."]}, "run_times": {"this_calculation": ["Our DFT code, BLYP relaxation in a fixed cell for the elastic constants, 2 runs (3 atoms, 1,024 k-points): 10 s (3 steps) and 12 s (4 steps) on 4 vCPUs (AMD EPYC)."]}}